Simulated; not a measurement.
{"formula": "Sc2S3", "space_group": "Fddd", "property": "shifts of the vibrations at Γ with pressure", "method": {"name": "harmonic modes at Γ, from force constants by perturbation theory in r²SCAN, in cells with 2% less and more volume, with the shape and atoms relaxed", "program": "The DFT code, with our own scripts for the modes and their slopes", "known_error": "In our tests on 14 insulators without moments, half of 62 measured slopes, all under 10 cm⁻¹ per GPa, were met within 0.4, and nine in ten within 1.1."}, "notes": ["A Grüneisen parameter is −d ln ν/d ln V, and a slope is that times the frequency over the bulk modulus, both at zero pressure and 0 K.", "In our tests, two codes' Grüneisen parameters differed by up to 0.15 for lines above 170 cm⁻¹, and mostly by up to 0.4 for those from 90 to 150, and none under 90 was compared. For a line near 90 cm⁻¹ that pressure softens fast, they were −5.9 and −4.4.", "Polar modes are taken at their transverse frequencies.", "The remaining notes are on the crystal's structure and ground state.", "The gap in r²SCAN is typically 20 to 30% too narrow, by our tests."], "structure": {"origin_choice": 2, "cell": {"a": 7.414, "b": 10.418, "c": 22.121}, "sites": [["Sc", "16g", 0.125, 0.125, 0.0414], ["Sc", "16g", 0.125, 0.125, 0.3775], ["S", "16e", 0.3654, 0.125, 0.125], ["S", "32h", 0.1166, 0.3702, 0.2056]], "relaxed_in": "r²SCAN", "starting_structure": "a calculated one from the Materials Project"}, "values": {"highest_mode_slope_cm-1_per_GPa": 4.6, "highest_mode_gruneisen_parameter": 0.75, "least_gruneisen_parameter_of_modes_from_50_cm-1": 0.4, "modes": [{"frequency_cm-1": 80, "symmetry": "B2g", "allowed_in": "Raman", "gruneisen_parameter": 0.6, "slope_cm-1_per_GPa": 0.7, "kinetic_energy_and_motion": "Sc 63%, S 37%"}, {"frequency_cm-1": 105, "symmetry": "B3g", "allowed_in": "Raman", "gruneisen_parameter": 1.8, "slope_cm-1_per_GPa": 3.1, "kinetic_energy_and_motion": "Sc 59%, S 41%"}, {"frequency_cm-1": 123, "symmetry": "B3g", "allowed_in": "Raman", "gruneisen_parameter": 1.4, "slope_cm-1_per_GPa": 2.8, "kinetic_energy_and_motion": "Sc 73%, S 27%"}, {"frequency_cm-1": 125, "symmetry": "B2u", "allowed_in": "infrared", "gruneisen_parameter": 1.0, "slope_cm-1_per_GPa": 2.0, "kinetic_energy_and_motion": "Sc 65%, S 35%"}, {"frequency_cm-1": 126, "symmetry": "B3u", "allowed_in": "infrared", "gruneisen_parameter": 0.4, "slope_cm-1_per_GPa": 0.8, "kinetic_energy_and_motion": "S 54%, Sc 46%"}, {"frequency_cm-1": 141, "symmetry": "B1g", "allowed_in": "Raman", "gruneisen_parameter": 0.6, "slope_cm-1_per_GPa": 1.4, "kinetic_energy_and_motion": "Sc 58%, S 42%"}, {"frequency_cm-1": 148, "symmetry": "B3u", "allowed_in": "infrared", "gruneisen_parameter": 1.8, "slope_cm-1_per_GPa": 4.4, "kinetic_energy_and_motion": "Sc 80%, S 20%"}, {"frequency_cm-1": 150, "symmetry": "B2u", "allowed_in": "infrared", "gruneisen_parameter": 1.2, "slope_cm-1_per_GPa": 2.8, "kinetic_energy_and_motion": "Sc 78%, S 22%"}, {"frequency_cm-1": 152, "symmetry": "B2g", "allowed_in": "Raman", "gruneisen_parameter": 1.1, "slope_cm-1_per_GPa": 2.6, "kinetic_energy_and_motion": "Sc 76%, S 24%"}, {"frequency_cm-1": 157, "symmetry": "B1g", "allowed_in": "Raman", "gruneisen_parameter": 1.9, "slope_cm-1_per_GPa": 4.8, "kinetic_energy_and_motion": "Sc 53%, S 47%"}, {"frequency_cm-1": 158, "symmetry": "Au", "allowed_in": "neither Raman nor infrared", "gruneisen_parameter": 1.0, "slope_cm-1_per_GPa": 2.5, "kinetic_energy_and_motion": "Sc 78%, S 22%"}, {"frequency_cm-1": 158, "symmetry": "Ag", "allowed_in": "Raman", "gruneisen_parameter": 0.9, "slope_cm-1_per_GPa": 2.2, "kinetic_energy_and_motion": "Sc 78%, S 22%"}, {"frequency_cm-1": 166, "symmetry": "B2g", "allowed_in": "Raman", "gruneisen_parameter": 1.1, "slope_cm-1_per_GPa": 2.9, "kinetic_energy_and_motion": "Sc 71%, S 29%"}, {"frequency_cm-1": 182, "symmetry": "B3g", "allowed_in": "Raman", "gruneisen_parameter": 0.45, "slope_cm-1_per_GPa": 1.4, "kinetic_energy_and_motion": "S 58%, Sc 42%"}, {"frequency_cm-1": 187, "symmetry": "B2u", "allowed_in": "infrared", "gruneisen_parameter": 1.4, "slope_cm-1_per_GPa": 4.3, "kinetic_energy_and_motion": "S 54%, Sc 46%"}, {"frequency_cm-1": 194, "symmetry": "B2g", "allowed_in": "Raman", "gruneisen_parameter": 1.5, "slope_cm-1_per_GPa": 4.7, "kinetic_energy_and_motion": "S 68%, Sc 32%"}, {"frequency_cm-1": 198, "symmetry": "Ag", "allowed_in": "Raman", "gruneisen_parameter": 0.66, "slope_cm-1_per_GPa": 2.1, "kinetic_energy_and_motion": "S 55%, Sc 45%"}, {"frequency_cm-1": 199, "symmetry": "Au", "allowed_in": "neither Raman nor infrared", "gruneisen_parameter": 0.48, "slope_cm-1_per_GPa": 1.6, "kinetic_energy_and_motion": "S 54%, Sc 46%"}, {"frequency_cm-1": 202, "symmetry": "B3u", "allowed_in": "infrared", "gruneisen_parameter": 1.73, "slope_cm-1_per_GPa": 5.7, "kinetic_energy_and_motion": "Sc 65%, S 35%"}, {"frequency_cm-1": 204, "symmetry": "B3g", "allowed_in": "Raman", "gruneisen_parameter": 1.61, "slope_cm-1_per_GPa": 5.3, "kinetic_energy_and_motion": "Sc 61%, S 39%"}, {"frequency_cm-1": 204, "symmetry": "B1u", "allowed_in": "infrared", "gruneisen_parameter": 1.16, "slope_cm-1_per_GPa": 3.8, "kinetic_energy_and_motion": "S 51%, Sc 49%"}, {"frequency_cm-1": 226, "symmetry": "B3g", "allowed_in": "Raman", "gruneisen_parameter": 0.99, "slope_cm-1_per_GPa": 3.6, "kinetic_energy_and_motion": "S 71%, Sc 29%; stretches Sc–S"}, {"frequency_cm-1": 228, "symmetry": "B3u", "allowed_in": "infrared", "gruneisen_parameter": 1.03, "slope_cm-1_per_GPa": 3.8, "kinetic_energy_and_motion": "S 67%, Sc 33%; stretches Sc–S"}, {"frequency_cm-1": 230, "symmetry": "B1g", "allowed_in": "Raman", "gruneisen_parameter": 0.94, "slope_cm-1_per_GPa": 3.5, "kinetic_energy_and_motion": "S 82%, Sc 18%"}, {"frequency_cm-1": 231, "symmetry": "B1u", "allowed_in": "infrared", "gruneisen_parameter": 1.08, "slope_cm-1_per_GPa": 4.1, "kinetic_energy_and_motion": "S 99%"}, {"frequency_cm-1": 235, "symmetry": "B2u", "allowed_in": "infrared", "gruneisen_parameter": 1.15, "slope_cm-1_per_GPa": 4.4, "kinetic_energy_and_motion": "S 73%, Sc 27%; stretches Sc–S"}, {"frequency_cm-1": 235, "symmetry": "Au", "allowed_in": "neither Raman nor infrared", "gruneisen_parameter": 0.7, "slope_cm-1_per_GPa": 2.7, "kinetic_energy_and_motion": "S 92%"}, {"frequency_cm-1": 236, "symmetry": "B2g", "allowed_in": "Raman", "gruneisen_parameter": 1.08, "slope_cm-1_per_GPa": 4.1, "kinetic_energy_and_motion": "S 81%, Sc 19%"}, {"frequency_cm-1": 241, "symmetry": "B2u", "allowed_in": "infrared", "gruneisen_parameter": 0.9, "slope_cm-1_per_GPa": 3.5, "kinetic_energy_and_motion": "S 69%, Sc 31%; stretches Sc–S"}, {"frequency_cm-1": 243, "symmetry": "B1u", "allowed_in": "infrared", "gruneisen_parameter": 1.33, "slope_cm-1_per_GPa": 5.3, "kinetic_energy_and_motion": "S 70%, Sc 30%; stretches Sc–S"}, {"frequency_cm-1": 244, "symmetry": "Ag", "allowed_in": "Raman", "gruneisen_parameter": 0.73, "slope_cm-1_per_GPa": 2.9, "kinetic_energy_and_motion": "S 76%, Sc 24%"}, {"frequency_cm-1": 247, "symmetry": "B2g", "allowed_in": "Raman", "gruneisen_parameter": 1.35, "slope_cm-1_per_GPa": 5.4, "kinetic_energy_and_motion": "S 61%, Sc 39%; stretches Sc–S"}, {"frequency_cm-1": 250, "symmetry": "B1g", "allowed_in": "Raman", "gruneisen_parameter": 0.9, "slope_cm-1_per_GPa": 3.7, "kinetic_energy_and_motion": "S 86%; stretches Sc–S"}, {"frequency_cm-1": 251, "symmetry": "B3u", "allowed_in": "infrared", "gruneisen_parameter": 1.9, "slope_cm-1_per_GPa": 7.8, "kinetic_energy_and_motion": "S 96%; stretches Sc–S"}, {"frequency_cm-1": 259, "symmetry": "B1g", "allowed_in": "Raman", "gruneisen_parameter": 1.66, "slope_cm-1_per_GPa": 7.0, "kinetic_energy_and_motion": "S 95%"}, {"frequency_cm-1": 262, "symmetry": "Au", "allowed_in": "neither Raman nor infrared", "gruneisen_parameter": 0.94, "slope_cm-1_per_GPa": 4.0, "kinetic_energy_and_motion": "S 80%, Sc 20%; stretches Sc–S"}, {"frequency_cm-1": 266, "symmetry": "B1u", "allowed_in": "infrared", "gruneisen_parameter": 1.13, "slope_cm-1_per_GPa": 4.9, "kinetic_energy_and_motion": "S 77%, Sc 23%"}, {"frequency_cm-1": 266, "symmetry": "B3g", "allowed_in": "Raman", "gruneisen_parameter": 1.94, "slope_cm-1_per_GPa": 8.4, "kinetic_energy_and_motion": "S 90%; stretches Sc–S"}, {"frequency_cm-1": 269, "symmetry": "Ag", "allowed_in": "Raman", "gruneisen_parameter": 0.94, "slope_cm-1_per_GPa": 4.1, "kinetic_energy_and_motion": "S 79%, Sc 21%"}, {"frequency_cm-1": 272, "symmetry": "B2u", "allowed_in": "infrared", "gruneisen_parameter": 2.26, "slope_cm-1_per_GPa": 10.0, "kinetic_energy_and_motion": "S 81%, Sc 19%; stretches Sc–S"}, {"frequency_cm-1": 282, "symmetry": "B3u", "allowed_in": "infrared", "gruneisen_parameter": 0.87, "slope_cm-1_per_GPa": 4.0, "kinetic_energy_and_motion": "Sc 54%, S 46%; stretches Sc–S"}, {"frequency_cm-1": 283, "symmetry": "B2g", "allowed_in": "Raman", "gruneisen_parameter": 1.76, "slope_cm-1_per_GPa": 8.1, "kinetic_energy_and_motion": "S 87%; stretches Sc–S"}, {"frequency_cm-1": 287, "symmetry": "B2u", "allowed_in": "infrared", "gruneisen_parameter": 1.65, "slope_cm-1_per_GPa": 7.7, "kinetic_energy_and_motion": "S 89%; stretches Sc–S"}, {"frequency_cm-1": 287, "symmetry": "B2g", "allowed_in": "Raman", "gruneisen_parameter": 1.65, "slope_cm-1_per_GPa": 7.7, "kinetic_energy_and_motion": "S 92%; stretches Sc–S"}, {"frequency_cm-1": 294, "symmetry": "Ag", "allowed_in": "Raman", "gruneisen_parameter": 0.93, "slope_cm-1_per_GPa": 4.4, "kinetic_energy_and_motion": "S 69%, Sc 31%; stretches Sc–S"}, {"frequency_cm-1": 295, "symmetry": "B3g", "allowed_in": "Raman", "gruneisen_parameter": 1.01, "slope_cm-1_per_GPa": 4.8, "kinetic_energy_and_motion": "Sc 56%, S 44%; stretches Sc–S"}, {"frequency_cm-1": 302, "symmetry": "Au", "allowed_in": "neither Raman nor infrared", "gruneisen_parameter": 0.65, "slope_cm-1_per_GPa": 3.2, "kinetic_energy_and_motion": "S 92%"}, {"frequency_cm-1": 312, "symmetry": "B1u", "allowed_in": "infrared", "gruneisen_parameter": 0.98, "slope_cm-1_per_GPa": 5.0, "kinetic_energy_and_motion": "S 53%, Sc 47%; stretches Sc–S"}, {"frequency_cm-1": 320, "symmetry": "B3g", "allowed_in": "Raman", "gruneisen_parameter": 0.89, "slope_cm-1_per_GPa": 4.6, "kinetic_energy_and_motion": "Sc 71%, S 29%; stretches Sc–S"}, {"frequency_cm-1": 323, "symmetry": "B3u", "allowed_in": "infrared", "gruneisen_parameter": 0.9, "slope_cm-1_per_GPa": 4.7, "kinetic_energy_and_motion": "Sc 70%, S 30%; stretches Sc–S"}, {"frequency_cm-1": 324, "symmetry": "Ag", "allowed_in": "Raman", "gruneisen_parameter": 1.24, "slope_cm-1_per_GPa": 6.6, "kinetic_energy_and_motion": "S 99%; stretches Sc–S"}, {"frequency_cm-1": 328, "symmetry": "B1g", "allowed_in": "Raman", "gruneisen_parameter": 1.12, "slope_cm-1_per_GPa": 6.0, "kinetic_energy_and_motion": "S 96%; stretches Sc–S"}, {"frequency_cm-1": 331, "symmetry": "B1u", "allowed_in": "infrared", "gruneisen_parameter": 1.23, "slope_cm-1_per_GPa": 6.7, "kinetic_energy_and_motion": "S 99%; stretches Sc–S"}, {"frequency_cm-1": 342, "symmetry": "B2u", "allowed_in": "infrared", "gruneisen_parameter": 0.75, "slope_cm-1_per_GPa": 4.2, "kinetic_energy_and_motion": "Sc 75%, S 25%; stretches Sc–S"}, {"frequency_cm-1": 347, "symmetry": "B2g", "allowed_in": "Raman", "gruneisen_parameter": 0.81, "slope_cm-1_per_GPa": 4.6, "kinetic_energy_and_motion": "Sc 80%, S 20%; stretches Sc–S"}, {"frequency_cm-1": 370, "symmetry": "Au", "allowed_in": "neither Raman nor infrared", "gruneisen_parameter": 1.16, "slope_cm-1_per_GPa": 7.0, "kinetic_energy_and_motion": "S 61%, Sc 39%; stretches Sc–S"}, {"frequency_cm-1": 376, "symmetry": "B1g", "allowed_in": "Raman", "gruneisen_parameter": 0.75, "slope_cm-1_per_GPa": 4.6, "kinetic_energy_and_motion": "S 51%, Sc 49%; stretches Sc–S"}], "bulk_modulus_GPa": 61, "percent_change_of_axes_for_1_percent_of_volume": {"a": 0.36, "b": 0.35, "c": 0.29}}, "ground_state": {"method": "r²SCAN", "program": "dft", "energy_above_hull_meV_per_atom": 0, "magnetic_order": "none"}, "notes_on_the_results": {"notes": ["A separate calculation of its harmonic spectrum, by frozen waves, found no imaginary mode at its own wavevectors."]}, "run_times": {"this_property": ["r²SCAN relaxation in a fixed cell, 6 runs (20 atoms, 96 k-points): from 9 s (1 step) to 21 s (4 steps) on 16 vCPUs (AMD EPYC), summing to 99 s.", "r²SCAN DFPT Γ-point phonons with their ground state, 3 runs (20 atoms, 48 k-points): 49 to 52 s each on 16 vCPUs (AMD EPYC), summing to 2.5 min.", "Together these used 67 vCPU-minutes."]}}